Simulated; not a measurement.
{"subject": "Diffusion of one Au adatom on bare TiN(100)", "series": ["Adatoms on bare TiN(100), in which the adatom changes", "Au adatoms on bare faces of compounds and semiconductors, in which the substrate changes"], "substrate": "The cell has Ti₃₆N₃₆ and one adatom, in 8.96 × 8.96 Å at 90°, and is 21.9 Å high. The slab was cut from the bulk crystal, with 4 atomic layers. The lowest 2 are held at the bulk's places. Its lattice constants are r²SCAN+rVV10's. The clean slab was relaxed in each semilocal method, also from one random shake, which found nothing lower by over 0.02 eV.", "method": {"r²SCAN+rVV10": "Plane-wave PAW in the DFT code, with a cutoff of 510 eV (the middle of a smooth one), 4 × 4 k-points shifted off Γ, Gaussian smearing of 0.15 eV extrapolated to zero, and a dipole correction. Sites and saddles were run without spin, unless a test of each found a lower magnetic state. Each site and saddle is converged to 0.03 eV/Å on DFT's own forces, and each saddle's DFT curvature along its path is negative or nearly zero, unless a doubt says otherwise. Forces had an SCF tolerance of 1e-6 eV an atom, which is looser than the default. Each energy had the default, and the program's search for lower electronic states.", "rev-vdW-DF2": "Converged in the same way in the same cell, with a cutoff of 510 eV. Its points began at r²SCAN+rVV10's, and it had no search of its own for other sites or paths.", "RPBE": "Converged in the same way in the same cell, with a cutoff of 510 eV. r²SCAN+rVV10's points didn't give its barriers, so it had a search of its own, from those paths.", "search": "The learned potential PET-MAD-S v1.6.0, corrected to this case's 12 r²SCAN+rVV10 points, proposed the structures. From 6 unlike places it found 2 sites and traced 2 paths between sites. Exchange with the surface's atoms isn't covered. Every energy here is DFT's, but which sites a saddle joins, and the stability of each point in other directions, rest on that corrected potential.", "left_out": "The energies have no zero-point or thermal part, and no spin–orbit coupling. The cell is neutral, and the surface has no defects but those named."}, "known_errors": ["Against 87 measured barriers on flat faces, mostly of metals, r²SCAN+rVV10's median error is 26% (0.08 eV), more often too high than too low, which misses our mark of 20%. Between cases that share an adatom or a substrate and differ by over 0.1 eV, it has the right order in 169 of 186 pairs, with a mean error of 47% of the mean difference. The measurements have errors too, and those of different laboratories sometimes differ severalfold. Only 9 of them aren't on metals (Ge(001), Si(001), TiO2(110), graphene), and there the median error is 31% (0.09 eV), or 26% in PBEsol.", "Against 26 measured adsorption energies of metal atoms, nearly all on metals, r²SCAN+rVV10's median error is 26% (0.53 eV; always guessing the measured median gives 15%), and it binds too strongly in 21. That misses our mark of 10%.", "A harder search from other starts, begun on another potential, was made for 19 random cases of this sort (4 slower ones, on the less symmetric faces above all, had not ended, and may do worse). It changed 1 of 18 barriers by over 0.03 eV (+0.12 eV), and 3 more had a value in only one of the searches. Rearranged structures are only met by chance, and it met one over 0.1 eV below the usual search's lowest in 4 of those cases. In one its lowest site was 0.1 eV (3%) lower.", "Thicker or wider slabs of this sort weren't tried with an adatom."], "meanings": "An adsorption energy is from the clean slab and the free atom, and is negative where the atom binds. A barrier for hopping is the highest saddle on the lowest route that was found from the adatom's lowest site to a copy of it, less that site's energy. A structure counts as rearranged, and not as a site, if an atom of the slab has left its place, or if the adatom lies over 2 Å below where it would touch the slab from above (by covalent radii).", "doubts": ["Some of these results are doubtful; see the notes after them."], "energies_eV": {"barrier for hopping, in the easiest direction": {"r²SCAN+rVV10": 0.046, "rev-vdW-DF2": 0.041, "RPBE": 0.105}, "adsorption energy": {"r²SCAN+rVV10": -2.789, "rev-vdW-DF2": -2.546, "RPBE": -2.024}}, "agreement_between_methods": ["The barrier for hopping spans 0.064 eV among these 3 methods, or 100% of their mean size.", "The adsorption energy spans 0.765 eV among these 3 methods, or 31% of their mean size.", "They agree on the sign of each energy that more than one of them gives."], "rates_per_second": {"about": "At 25, 100, 250 and 400 °C, for crossing one copy of that saddle from the site that its barrier counts from, by transition-state theory with no tunnelling or recrossing. Every method takes r²SCAN+rVV10's prefactors, which treat the adatom alone, on a held slab, as a quantum harmonic oscillator. The prefactors haven't been checked against measurements, and an error of 0.1 eV in a barrier changes a rate 49-fold at 25 °C and 5.6-fold at 400 °C.", "hopping, in the easiest direction": {"prefactor": "4.7e11, 4.7e11, 4.7e11, 4.7e11 (from vibrations of 0.6, 0.6 and 3.0 THz at the site, and 0.9 and 2.7 THz across the saddle)", "note": "The barrier is under 3 kT from 25 °C in r²SCAN+rVV10 and rev-vdW-DF2, and from 250 °C in RPBE. The motion is then no longer by separate hops, and the rate is only a scale.", "r²SCAN+rVV10": "7.9e10, 1.1e11, 1.7e11, 2.1e11", "rev-vdW-DF2": "9.6e10, 1.3e11, 1.9e11, 2.3e11", "RPBE": "8.0e9, 1.8e10, 4.6e10, 7.7e10", "fastest_over_slowest": "12, 7.3, 4.1, 3"}}, "routes_in_r²SCAN+rVV10": {"barrier for hopping, in the easiest direction": "Routes of this height span the whole plane. On the corrected potential one of them has 2 moves, of 1.4 and 1.6 Å, and advances by (3.0, 0.0) Å."}, "sites_and_saddles_in_r²SCAN+rVV10": {"lowest site": {"nearest_neighbours_A": "1 Ti at 2.51", "height_over_the_clean_slab's_outermost_atom_A": 2.54, "most_displaced_atom_of_the_slab": "Ti, by 0.19 Å", "adatom's_Bader_charge_e": -0.6, "adatom's_Hirshfeld_moment_muB": 0.0, "change_in_the_work_function_eV": 1.08, "atoms_around_the_adatom_A": "Au 0.00 0.00 0.00; Ti -0.01 0.04 -2.51; N 1.49 -1.46 -2.59; N -1.52 -1.46 -2.59; N 1.49 1.55 -2.59; N -1.52 1.55 -2.59; Ti -0.01 -2.94 -2.69; Ti 2.97 0.04 -2.69; Ti -2.99 0.04 -2.69; Ti -0.01 3.03 -2.69"}, "saddle of the hop": {"energy_over_the_lowest_site_eV": 0.046, "nearest_neighbours_A": "1 Ti at 2.59", "height_over_the_clean_slab's_outermost_atom_A": 2.41, "most_displaced_atom_of_the_slab": "Ti, by 0.15 Å", "adatom's_Bader_charge_e": -0.61, "adatom's_Hirshfeld_moment_muB": 0.0, "change_in_the_work_function_eV": 1.09, "adatom's_rough_share_of_the_motion_along_the_path": 0.97, "atoms_around_the_adatom_A": "Au 0.00 0.00 0.00; Ti 0.95 0.00 -2.41; N -0.54 1.53 -2.51; N -0.54 -1.54 -2.51; Ti -2.01 0.00 -2.51; N 2.46 1.49 -2.42; N 2.46 -1.50 -2.42; Ti 0.96 2.98 -2.56; Ti 0.96 -2.99 -2.56"}, "other site 1": {"energy_over_the_lowest_site_eV": 0.034, "nearest_neighbours_A": "2 Ti at 2.79", "height_over_the_clean_slab's_outermost_atom_A": 2.32, "most_displaced_atom_of_the_slab": "N, by 0.12 Å", "adatom's_Bader_charge_e": -0.61, "adatom's_Hirshfeld_moment_muB": 0.0, "change_in_the_work_function_eV": 1.05, "atoms_around_the_adatom_A": "Au 0.00 0.00 0.00; Ti 0.00 -1.47 -2.37; Ti 0.00 1.48 -2.37; N 1.54 0.00 -2.44; N -1.54 0.00 -2.44; N 1.50 -2.98 -2.32; N -1.50 -2.98 -2.32; N 1.50 2.99 -2.32; N -1.50 2.99 -2.32; Ti 2.99 -1.49 -2.48; Ti -2.99 -1.49 -2.48; Ti 2.99 1.50 -2.48; Ti -2.99 1.50 -2.48"}}, "in_the_other_searches": {"RPBE": {"lowest site": {"nearest_neighbours_A": "1 Ti at 2.60", "size_of_the_adatom's_moment_muB": 0.0}, "saddle of the easiest hop": {"nearest_neighbours_A": "1 Ti at 2.88, 1 Ti at 2.91", "size_of_the_adatom's_moment_muB": 0.0}}}, "clean_surface": {"work_function_eV": {"r²SCAN+rVV10": 2.79, "rev-vdW-DF2": 3.18, "RPBE": 2.71}, "top_layer's_d_band_centre_from_the_Fermi_level_eV": {"r²SCAN+rVV10": {"Ti": 0.83}}}, "free_atom": {"moment_muB": {"r²SCAN+rVV10": 1.0, "rev-vdW-DF2": 1.0, "RPBE": 1.0}}, "notes_on_the_results": {"doubts": ["For the lowest site, saddle of the hop and other site 1, the program warned in r²SCAN+rVV10 that some electron density remains in the middle of the vacuum.", "For the lowest site, saddle of the hop, other site 1 and clean slab, the program warned in r²SCAN+rVV10 that it couldn't rule out a lower magnetic state.", "For the lowest site, saddle of the hop and other site 1, the program warned in rev-vdW-DF2 that some electron density remains in the middle of the vacuum.", "For the lowest site and saddle of the hop, the program warned in RPBE that some electron density remains in the middle of the vacuum."]}, "run_times": ["r²SCAN+rVV10 relaxation of a clean slab (72 atoms): 568 s on 16 vCPUs (AMD EPYC).", "search for sites and paths on the learned potential PET-MAD-S v1.6.0 (73 atoms): 114 s on 8 vCPUs (AMD EPYC).", "r²SCAN+rVV10 single points that steer the search in the DFT code, 2 runs (73 atoms): 121 to 278 s each on 16 vCPUs (Intel Xeon).", "search for sites and paths on the learned potential PET-MAD-S v1.6.0, corrected to the DFT points so far, 4 runs (73 atoms): 122 to 202 s each on 8 vCPUs (AMD EPYC, Intel Xeon).", "r²SCAN+rVV10 points that settle a minimum, and its search for lower states, in the DFT code, 2 runs (73 atoms): 985 to 1,042 s each on 16 vCPUs (Intel Xeon, Intel Xeon 6975P-C).", "r²SCAN+rVV10 points that settle a saddle, and its search for lower states, in the DFT code (73 atoms): 1,629 s on 16 vCPUs (AMD EPYC 9755).", "r²SCAN+rVV10 single point of a clean slab, with the search for lower states, in the DFT code (72 atoms): 603 s on 16 vCPUs (AMD EPYC).", "r²SCAN+rVV10 states of a free atom in the DFT code (1 atoms): 33 s on 8 vCPUs (AMD EPYC).", "r²SCAN+rVV10 single points for the adatom's vibrations in the DFT code, 2 runs (73 atoms): 167 to 415 s each on 16 vCPUs (AMD EPYC, Intel Xeon).", "rev-vdW-DF2 relaxation of a clean slab, 2 runs (72 atoms): 22 to 269 s each on 16 vCPUs (AMD EPYC).", "rev-vdW-DF2 single point of a clean slab, with the search for lower states, in the DFT code (72 atoms): 230 s on 16 vCPUs (AMD EPYC).", "rev-vdW-DF2 states of a free atom in the DFT code (1 atoms): 26 s on 8 vCPUs (AMD EPYC).", "rev-vdW-DF2 points that settle a minimum, and its search for lower states, in the DFT code, 2 runs (73 atoms): 242 to 355 s each on 16 vCPUs (AMD EPYC, Intel Xeon 6975P-C).", "rev-vdW-DF2 points that settle a saddle, and its search for lower states, in the DFT code (73 atoms): 260 s on 16 vCPUs (AMD EPYC).", "RPBE relaxation of a clean slab, 2 runs (72 atoms): 26 to 219 s each on 16 vCPUs (AMD EPYC).", "RPBE single point of a clean slab, with the search for lower states, in the DFT code (72 atoms): 207 s on 16 vCPUs (AMD EPYC).", "RPBE states of a free atom in the DFT code (1 atoms): 12 s on 8 vCPUs (AMD EPYC).", "RPBE points that settle a minimum, and its search for lower states, in the DFT code, 2 runs (73 atoms): 275 to 473 s each on 16 vCPUs (AMD EPYC, Intel Xeon).", "RPBE points that settle a saddle, and its search for lower states, in the DFT code (73 atoms): 427 s on 16 vCPUs (Intel Xeon 6975P-C).", "RPBE single points that steer the search in the DFT code (73 atoms): 149 s on 16 vCPUs (Intel Xeon 6975P-C)."]}